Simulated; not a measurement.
{"formula": "Ba2YCu4O8", "space_group": "Cmmm", "property": "orbital make-up of the electronic states", "method": {"name": "r²SCAN, with Löwdin's projections of the states", "program": "our DFT code", "known_error": "In our tests on 61 crystals, our DFT code and VASP agreed within 0.05 eV on a centre and 1 point on a share nine times in ten, but another choice of orbitals often changes a share by 10 to 60% of itself, and typically moves a centre by 0.1 eV, or by 0.3 for an early metal's d and 0.7 for a metal's p."}, "notes": ["Our DFT code projects the states on free atoms' orbitals, made orthogonal by Löwdin's method, and our own script averages over energy, so counts and shares are approximate.", "A shell's centre is the mean energy of the middle 80% of its filled states, over all its element's atoms, and its marks are the means around their 10% and 90% points. Its count includes its share of the bonds, so a formally empty shell has one too.", "What a shell has below the lowest energy that is counted, as in the 2s bands of N, O and F, is left out, so its count can be short.", "Energies are from the Fermi level, and states are counted down to −12 eV, or −17 for Ba 5p. A shell may have gaps between its marks, so its centre is a mean and needn't be a level. Weight in a distant band can pull a mark far out, and the centre too.", "Densities of states are of both spins, and are converged to about 5%, except beside narrow peaks and in dips. Those at the Fermi level are averaged over about 0.1 eV, so beside a steep edge they take in its tail.", "The rest of the states lies in shells that aren't named, such as most elements' outer s, or in no orbital, as between the atoms. Most metals' empty p shells aren't projected on, so their neighbours' counts and shares take in part of that weight.", "The empty d shell of Ba is projected on for the shares, and not for the counts.", "The d shells of Ba and Y are wide enough to take in part of the neighbours' states, so their weight in the filled states and at the Fermi level can be too high.", "These states are calculated without spin–orbit coupling, which would split Ba 5p.", "The remaining notes are on the crystal's structure and ground state.", "Without a U, r²SCAN can turn an insulating oxide or halide with moments into a metal.", "r²SCAN can give a metal moments that are too large, or that the real one lacks, and can choose the wrong order."], "caution": "The crystal's structure or ground state is in some doubt; see the notes after the results.", "values": {"filled_shells": {"Ba 5p": {"electrons_per_atom": 5.9, "centre_eV": -11.38, "lower_mark_eV": -11.7, "upper_mark_eV": -10.1}, "Y 4d": {"electrons_per_atom": 1.2, "centre_eV": -3.73, "lower_mark_eV": -6.0, "upper_mark_eV": -1.6}, "Cu 3d": {"electrons_per_atom": 9.2, "centre_eV": -2.86, "lower_mark_eV": -5.1, "upper_mark_eV": -1.1}, "O 2p": {"electrons_per_atom": 5.1, "centre_eV": -3.17, "lower_mark_eV": -5.8, "upper_mark_eV": -1.0}}, "states_at_the_fermi_level_per_eV_per_atom": 0.15, "mean_states_per_eV_per_atom_in_ranges_from_the_fermi_level": {"−1.5 to 0 eV": 0.77, "−0.3 to 0 eV": 0.2, "0 to 0.3 eV": 0.12, "0 to 1.5 eV": 0.18}, "shares_at_the_fermi_level_percent": {"O 2p": 46, "Cu 3d": 44, "Ba 5d": 1, "the rest": 8}, "states_at_the_fermi_level_per_eV_per_atom_of_its_element": {"Ba 5d": 0.012, "Y 4d": 0.005, "Cu 3d": 0.25, "O 2p": 0.13}}, "structure": {"cell": {"a": 3.854, "b": 27.102, "c": 3.857}, "sites": [["Ba", "4i", 0, 0.1352, 0], ["Y", "2a", 0, 0, 0], ["Cu", "4j", 0, 0.2872, 0.5], ["Cu", "4j", 0, 0.4389, 0.5], ["O", "4i", 0, 0.4472, 0], ["O", "4j", 0, 0.0525, 0.5], ["O", "4j", 0, 0.2182, 0.5], ["O", "4j", 0, 0.3543, 0.5]], "relaxed_in": "r²SCAN", "starting_structure": "a measured one from the Crystallography Open Database"}, "ground_state": {"method": "r²SCAN", "program": "our DFT code", "energy_above_hull_meV_per_atom": 0, "magnetic_order": "antiferromagnetic"}, "notes_on_the_results": {"notes": ["Within 1.5 eV of the Fermi level the density of states, per eV and atom and averaged over about 0.1 eV, is highest (1.55) at −1.30 eV. Within 1.5 eV of the Fermi level it is lowest (0.11) at +0.40 eV.", "The remaining notes are on the crystal's structure and ground state.", "Learned potentials relaxed some other structures of this formula and put them higher, and DFT didn't calculate them, so one may still be lower."]}, "run_times": {"this_property": ["Our DFT code, r²SCAN single point with density of states, 2 runs (30 atoms, 147 k-points, 720-point k-mesh for the density of states, spin-polarised): 2.6 to 4.1 min each on 16 vCPUs (AMD EPYC).", "Of these, the runs added for the analysis of the shells (methods run: r²SCAN) used 42 vCPU-minutes.", "Of these, the runs added for the analysis of the Fermi level (methods run: r²SCAN) used 66 vCPU-minutes.", "A calculation may also rest on runs that weren't added for it."]}}